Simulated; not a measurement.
{"formula": "Ce5CuSn3", "space_group": "P6_3/mcm", "property": "Mössbauer parameters", "of": {"nucleus": "119Sn"}, "method": {"name": "r²SCAN", "program": "dft", "known_error": "In our tests its isomer shifts missed 27 measured ones by 0.12 mm/s on average, and its splittings were typically a quarter off, and too large for tin(II)."}, "notes": ["The parameters are for atoms at rest. Velocities are for the γ ray of 23.87 keV. The splitting has the sign of eQVzz, for the excited level's tabulated quadrupole moment Q of −132 mb (Stone, IAEA, INDC(NDS)-0833, 2021).", "The hyperfine field rests on the calculated magnetic order, leaves out its orbital and dipolar parts, and isn't given as a value. At Sb in Pd₂MnSb it was 15% too large (Phys. Rev. C 13, OSTI 7362589).", "The isomer shift is against CaSnO₃ or SnO₂, from the density at the nucleus by a straight line that is fitted to the measured shifts of 27 sites. How well it ranks similar crystals hasn't been tested.", "Spin–orbit coupling is left out, which can move the gradients at and beside Ce and Sn. In our tests it moved some heavy elements' by next to nothing, and Bi's in Bi₂Se₃ by over half.", "The gradients are those of the magnetic state, whose order, uneven filling of the orbitals or slight distortion can give a site a gradient or an asymmetry that the structure's symmetry forbids.", "The remaining notes are on the crystal's structure and ground state.", "r²SCAN leaves the 4f electron of trivalent Ce at the Fermi level, which can make an insulator a metal. A partly filled 4f shell has several states in r²SCAN, and a calculation can end in one that is up to 0.1 eV per atom above the lowest.", "r²SCAN can give a metal moments that are too large, or that the real one lacks, and can choose the wrong order."], "structure": {"cell": {"a": 9.583, "c": 6.6}, "sites": [["Ce", "4d", "1/3", "2/3", 0], ["Ce", "6g", 0.2698, 0, 0.25], ["Cu", "2b", 0, 0, 0], ["Sn", "6g", 0.622, 0, 0.25]], "relaxed_in": "r²SCAN", "starting_structure": "a calculated one from the Materials Project"}, "values": {"sites": {"Sn": {"isomer_shift_mm_per_s": 1.89, "quadrupole_splitting_mm_per_s": 0.49, "Vzz_1e21_V_per_m2": -5.82, "asymmetry": 0.36, "Vzz_axis": "at right angles to c", "contact_hyperfine_field_T": null}}}, "ground_state": {"method": "r²SCAN", "program": "dft", "energy_above_hull_meV_per_atom": 48, "magnetic_order": "ferromagnetic"}, "notes_on_the_results": {"notes": ["At Sn the calculation gives a contact hyperfine field of −15.9 T, counted as positive along the crystal's net spin moment.", "By Löwdin's projections, Sn's valence shell holds 1.38 s and 3.11 p electrons, of which the p orbital along the axis of Vzz holds 1.06 electrons, and the two across it 1.03 each on average. These counts move charge from anions to cations, so they compare only between sites with like neighbours, and to about 0.03 electron. In our tests an imbalance of under 0.2 electron followed the gradient poorly. In a few test crystals an s electron was worth about +3.6 mm/s of shift, and a p electron −0.4."]}, "run_times": {"this_property": ["r²SCAN single point with electric field gradients, 2 runs (18 atoms, spin-polarised): 3.2 min (216 k-points) and 5.7 min (490 k-points) on 16 vCPUs (AMD EPYC).", "r²SCAN single point (18 atoms, 288 k-points, spin-polarised): 4.6 min on 16 vCPUs (AMD EPYC).", "Together these used 3.6 vCPU-hours."]}}